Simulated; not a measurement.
{"title": "On fluorinated α-Al₂O₃(0001), with 15.3 F per nm², one Al atom takes 1 NH₃", "sort": "ligand addition", "process": "A model of a step in thermal atomic layer etching. Materials and reagents are varied systematically, so this pair needn't be a known or workable etch.", "surface": "fluorinated α-Al₂O₃(0001), with 15.3 F per nm². The reacting atom is one of the top Al atoms, chosen for its bonds to F. It starts with 3 O and 3 F as neighbours, of which no F is terminal.", "notation": "Each energy is that of its equation's right side less the left, so it's negative where energy is released. What isn't in square brackets is a gas.", "series": [{"series": "On fluorides and fluorinated surfaces, a metal atom takes 1 NH₃", "what_changes": "the surface", "here": "fluorinated α-Al₂O₃(0001), with 15.3 F per nm²"}, {"series": "On surfaces of Al₂O₃ that end in a halide, a metal atom takes 1 NH₃", "what_changes": "the face or the site", "here": "fluorinated α-Al₂O₃(0001), with 15.3 F per nm²"}, {"series": "On fluorinated α-Al₂O₃(0001), with 15.3 F per nm², one Al atom takes 1 of a neutral base", "what_changes": "the ligand", "here": "NH₃"}, {"series": "On fluorinated α-Al₂O₃(0001), with 15.3 F per nm², one Al atom takes one NH₃ after another", "what_changes": "their number", "here": 1}], "method": {"slab": "The slab was cut from the bulk crystal, with 4 Al–O₃–Al layers, of which the lowest is held. Each outer Al and its three O were replaced by three F. Its back has the same ending, which is held too. For this record DFT relaxed all but the 28 held atoms of the slab's 126 (Al₄₂O₄₂F₄₂), in a periodic cell of 12.58 by 12.58 Å at 120° (1.37 nm²) that is 25 Å high.", "dft": "Plane-wave PAW DFT in our DFT code, with a cutoff of 570 eV (around which the plane waves fade out), the Γ point alone, Gaussian smearing of 0.02 eV and a dipole correction. Each gas is one molecule in a box, at the same cutoff. Structures were converged on r²SCAN+rVV10's own forces, to 0.03 eV/Å unless a doubt says otherwise, by our optimiser, in which a learned potential only chooses the next point. Each energy is then a single point with a search for lower electronic states, magnetic ones included. The values in HSE06-D3(BJ), rev-vdW-DF2, RPBE and ωB97M-V are such single points on r²SCAN+rVV10's structures, and not those methods' own minima or saddles. RPBE has no dispersion term, so can put a state that dispersion binds, as it does a large adsorbed molecule, far too high.", "search": "Each changed surface was searched with the potential PET-MAD-S 1.6, learned from r²SCAN without spin, with D3(BJ) added, in 480 relaxations from random starts, short hot dynamics, ligands placed anew and hops of anions. Only forms in which every ligand is whole and bonded to the reacting atom, and no other metal atom has moved by over 1.6 Å, were counted. Those counts include a deeper search, from new starts and with more moves of anions, for the surface without its Al atom and 3 F. The vacancy was also searched without the limit on moves, which gained 0.1 eV at most. Molecules' shapes and spins were searched with the learned potential OrbMol-v2. DFT relaxed the lowest one or few of each, and its own lowest is given. A lower form may exist."}, "known_errors": ["This sort of step hasn't been checked against measurements on surfaces.", "A search with twice the effort and another seed led DFT to a form of one of the changed surfaces over 0.1 eV lower in 11 of 46 repeated cases (by up to 1.33 eV). Those repeats were made without any deeper search. On halides, slabs with 1.5 to 2.1 times the atoms changed 12 cases' energies by 0.076 eV on average (2.1% of their mean size), and by at most 0.22. VASP, on the same structures and where it found the same total moments, changed 26 cases' energies by 0.035 eV on average (1.3% of their mean size), and by at most 0.18. A finer k-mesh changed 24 cases' energies by 0.007 eV on average (0.2% of their mean size), and by at most 0.08.", "With two or more ligands on the atom, one search alone can miss a far lower form. ", "Molecules and crystals passed our check of the changes between like cases, against measured or tabulated enthalpies, which include the vibrations that these energies lack. r²SCAN+rVV10's mean errors, with their shares of the enthalpies' mean size, were 0.17 eV (5%) for 19 sublimations of halides, 0.10 eV (9%) for 13 gaseous dimers and adducts, 0.31 eV (33%) for 9 gas reactions that each exchange two to four F for Cl (half of it from InF₃ alone) and 0.33 eV (35%) for 4 reactions that form gaseous acetylacetonates. In the first two groups its values mostly lie above the enthalpies. On r²SCAN+rVV10's structures the four shares were 4, 8, 50 and 52% in HSE06-D3(BJ); 11, 10, 39 and 46% in rev-vdW-DF2; 43, 42, 41 and 53% in RPBE; 4, 5, 35 and 24% in ωB97M-V.", "Energies are electronic ones, extrapolated to no smearing, with no zero-point, thermal or entropy terms and no spin–orbit coupling. They hold for this slab and coverage, and the slab's size wasn't varied for this case.", "These are differences between minima. No barrier was calculated, nor any decomposition of the ligands, and each gas is the one written molecule, though some would condense or form larger ones."], "doubts": ["Its metal atoms are sixfold, under a closed layer of bridging F, so it's probably far less reactive than a rough fluorinated surface."], "values": [{"quantity": "energy for the atom to leave as its plain halide", "definition": "[the starting surface] → [the surface without its Al atom and 3 F] + AlF₃", "eV": {"r²SCAN+rVV10": 4.86, "HSE06-D3(BJ)": 4.6, "rev-vdW-DF2": 4.01, "RPBE": 2.45, "ωB97M-V": 4.67}, "agreement": "The 4 methods with dispersion agree on the sign, and span 0.85 eV, or 17% of r²SCAN+rVV10's value. RPBE, without dispersion, has the same sign as r²SCAN+rVV10."}, {"quantity": "energy of the whole removal from this site", "definition": "[the starting surface] + NH₃ → [the surface without its Al atom and 3 F] + AlF₃(NH₃)", "eV": {"r²SCAN+rVV10": 2.98, "HSE06-D3(BJ)": 2.79, "rev-vdW-DF2": 2.3, "RPBE": 0.95, "ωB97M-V": 2.87}, "agreement": "The 4 methods with dispersion agree on the sign, and span 0.68 eV, or 23% of r²SCAN+rVV10's value. RPBE, without dispersion, has the same sign as r²SCAN+rVV10."}], "notes": ["DFT gave no minimum for the Al atom with 1 NH₃ on it. As it relaxed the proposed forms, a ligand was no longer bonded to the reacting atom. So the values that need it aren't given."], "states": {"about": "All of these are r²SCAN+rVV10's, unless a key names another method. An atom's number is its place in the cell, and a bonded neighbour is any atom within about 1.3 times the sum of the covalent radii. A slab's gap and edges are those of the whole thin slab at its k-points, surface states and underside included, so they aren't the material's own. Where a molecule has no bound empty level, its LUMO is a state of its box. The dipole is the whole cell's, and is positive where its positive end is on top. Numbers differ from state to state. Positions are those of the reacting atom, its ligands and their bonded neighbours, or of the atoms around a vacancy, with the vacuum along +z.", "each": [{"state": "the starting surface", "formula": "Al₄₂O₄₂F₄₂", "bonded_neighbours_Å": {"Al104": "F113 1.76, F116 1.76, F120 1.76, O79 1.92, O74 1.92, O73 1.92"}, "bonds_that_tie_it_to_the_surface_Å": {"Al104": [1.76, 1.76, 1.76, 1.92, 1.92, 1.92]}, "bader_charges_e": {"Al104": 2.62}, "gap_eV": {"r²SCAN+rVV10": 7.71, "HSE06-D3(BJ)": 8.7}, "band_edges_from_the_vacuum_eV": {"r²SCAN+rVV10": {"highest_filled": -9.32, "lowest_empty": -1.61}, "HSE06-D3(BJ)": {"highest_filled": -10.19, "lowest_empty": -1.5}}, "dipole_e_Å": -0.04, "positions_Å": "O73 1.11 0.96 10.24; O74 0.28 -1.44 10.24; O79 -1.39 0.48 10.24; Al104 0.00 0.00 11.48; F113 1.52 -0.31 12.31; F116 -1.03 -1.15 12.31; F120 -0.49 1.47 12.31"}, {"state": "NH₃", "formula": "NH₃", "bader_charges_e": {"N1": -1.05}}, {"state": "the surface without its Al atom and 3 F", "formula": "Al₄₁O₄₂F₃₉", "bonded_neighbours_Å": {"O74": "Al96 1.75, Al70 1.79, Al62 1.88", "O79": "Al92 1.75, Al69 1.79, Al62 1.88", "O73": "Al95 1.75, Al67 1.79, Al62 1.88", "Al96": "O74 1.75, O78 1.82, O83 1.86, F112 1.85, F118 1.86", "Al92": "O79 1.75, O76 1.82, O82 1.86, F106 1.85, F116 1.86", "Al95": "O73 1.75, O81 1.82, O88 1.86, F115 1.85, F111 1.86", "F116": "Al103 1.78, Al92 1.86", "F111": "Al99 1.78, Al95 1.86"}, "gap_eV": {"r²SCAN+rVV10": 6.72, "HSE06-D3(BJ)": 7.78}, "dipole_e_Å": 0.28, "positions_Å": "O73 7.45 11.89 10.23; O74 6.58 9.39 10.23; O79 4.84 11.39 10.23; Al92 4.46 12.93 10.98; Al95 8.96 11.46 10.98; Al96 5.44 8.29 10.98; F111 8.82 12.80 12.26; F116 3.37 12.13 12.26"}, {"state": "AlF₃(NH₃)", "formula": "AlNH₃F₃", "bonded_neighbours_Å": {"Al1": "F2 1.65, F4 1.65, F3 1.65, N5 1.99"}, "bader_charges_e": {"Al1": 2.6, "F2": -0.89, "F3": -0.89, "F4": -0.89, "N5": -1.23}, "homo_lumo_gap_eV": {"r²SCAN+rVV10": 7.77, "HSE06-D3(BJ)": 8.59}, "positions_Å": "Al1 8.15 7.11 8.16; F2 9.35 6.44 7.25; F3 6.66 6.39 8.08; F4 8.59 7.71 9.64; N5 7.81 8.79 7.16; H6 8.42 8.87 6.35; H7 7.97 9.61 7.75; H8 6.85 8.83 6.83"}, {"state": "AlF₃", "formula": "AlF₃", "bonded_neighbours_Å": {"Al1": "F4 1.63, F3 1.63, F2 1.63"}, "bader_charges_e": {"Al1": 2.6, "F4": -0.87}}]}, "run_times": ["r²SCAN+rVV10 relaxation in our DFT code, with the learned potential PET-MAD choosing the steps, 4 runs (122 to 130 atoms): 31 to 133 s each on 16 vCPUs (AMD EPYC, Intel Xeon).", "r²SCAN+rVV10 single point in our DFT code, with a search for lower electronic states, 4 runs (122 to 130 atoms): 44 to 105 s each on 16 vCPUs (AMD EPYC, Intel Xeon).", "search for low forms with the learned potential PET-MAD and D3(BJ), 5 runs (122 to 130 atoms): 1,053 to 4,270 s each on 16 vCPUs (AMD EPYC, Intel Xeon).", "search for low forms with the learned potential PET-MAD and D3(BJ) (126 atoms): 1,660 s on 32 vCPUs (Intel Xeon).", "rev-vdW-DF2 single point in our DFT code, with a search for lower electronic states, 3 runs (122 to 126 atoms): 33 to 85 s each on 16 vCPUs (AMD EPYC, Intel Xeon).", "RPBE single point in our DFT code, with a search for lower electronic states, 3 runs (122 to 126 atoms): 27 to 36 s each on 16 vCPUs (AMD EPYC).", "HSE06-D3(BJ) single point in our DFT code, with a search for lower electronic states, 3 runs (122 to 126 atoms): 11 to 13 s each on one H200.", "ωB97M-V single point in our DFT code, with a search for lower electronic states, 3 runs (122 to 126 atoms): 25 to 26 s each on one H200.", "search for a molecule's low forms with the learned potential OrbMol-v2, 3 runs (4 to 8 atoms): 14 to 21 s each on 8 vCPUs (AMD EPYC, Intel Xeon).", "r²SCAN+rVV10 relaxation of a molecule in our DFT code, with the learned potential OrbMol-v2 choosing the steps, 3 runs (4 to 8 atoms): 13 to 26 s each on 16 vCPUs (AMD EPYC).", "r²SCAN+rVV10 single point of a molecule in our DFT code, with a search for lower electronic states, 3 runs (4 to 8 atoms): 29 to 36 s each on 8 vCPUs (AMD EPYC).", "rev-vdW-DF2 single point of a molecule in our DFT code, with a search for lower electronic states, 3 runs (4 to 8 atoms): 18 to 36 s each on 8 vCPUs (AMD EPYC).", "RPBE single point of a molecule in our DFT code, with a search for lower electronic states, 3 runs (4 to 8 atoms): 10 to 14 s each on 8 vCPUs (AMD EPYC).", "HSE06-D3(BJ) single point of a molecule in our DFT code, with a search for lower electronic states, 3 runs (4 to 8 atoms): 20 to 43 s each on 8 vCPUs (AMD EPYC).", "ωB97M-V single point of a molecule in our DFT code, with a search for lower electronic states, 3 runs (4 to 8 atoms): 63 to 83 s each on 8 vCPUs (AMD EPYC)."]}